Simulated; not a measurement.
{"formula": "C22H28I2N4O2PtS2", "space_group": "P-1", "property": "spin–orbit splittings at the band edges", "method": {"name": "r²SCAN with spin–orbit coupling", "program": "dft", "known_error": "In our tests on 11 semiconductors with no atom heavier than tellurium, r²SCAN's split-off energies were typically 5% under the measured ones (in Carrier and Wei, arXiv:cond-mat/0403409), while its gaps are usually too narrow, and its spin splittings have had only one test against measurement (Sakano et al., arXiv:1205.3005)."}, "notes": ["The bands, and so the gap, were made self-consistent with spin–orbit coupling, with no atom moved.", "The crystal has an inversion, which with time reversal keeps every level twofold, so no band's spins are split.", "Coordinates of k are in the reciprocal axes of the conventional cell.", "The remaining notes are on the crystal's structure and ground state.", "In a crystal of molecules, the gap in r²SCAN+rVV10 was typically 35 to 45% narrower than by G₀W₀ in our tests.", "With spin–orbit coupling a gap in r²SCAN+rVV10 is usually too narrow, so it needn't be nearer the real one than the gap without."], "caution": "Some of these results are doubtful; see the notes after them.", "values": {"r²SCAN_gap_without_the_coupling_eV": 2.42, "r²SCAN_gap_with_the_coupling_eV": 2.17, "valence_top_at": "zone-boundary point k = (0.5, 0, 0)", "conduction_bottom_at": "zone-boundary point k = (0.5, 0, 0)", "valence_spin_splitting_meV": 0, "valence_spin_splitting_coefficient_α_eV_Å": 0, "conduction_spin_splitting_meV": 0, "conduction_spin_splitting_coefficient_α_eV_Å": 0}, "structure": {"cell": {"a": 7.287, "b": 10.175, "c": 10.427, "alpha": 67.63, "beta": 74.28, "gamma": 70.28}, "sites": [["N", "2i", 0.0601, 0.1207, 0.2314], ["N", "2i", 0.2434, 0.9221, 0.3882], ["H", "2i", 0.0173, 0.4581, 0.35], ["H", "2i", -0.0064, 0.1494, 0.1471], ["H", "2i", 0.1666, 0.2817, 0.7536], ["H", "2i", 0.1911, 0.6686, 0.9226], ["H", "2i", 0.2395, 0.999, 0.4301], ["H", "2i", 0.2568, 0.6986, 0.4819], ["H", "2i", 0.2961, 0.4411, 0.4706], ["H", "2i", 0.349, 0.4205, 0.3025], ["H", "2i", 0.3628, 0.2183, 0.9393], ["H", "2i", 0.3729, 0.4126, 0.0223], ["H", "2i", 0.3659, 0.7898, 0.6353], ["H", "2i", 0.4299, 0.176, 0.4954], ["H", "2i", 0.4587, 0.74, 0.3502], ["H", "2i", 0.4895, 0.519, 0.6473], ["Pt", "1a", 0, 0, 0], ["C", "2i", 0.0455, 0.2269, 0.2883], ["C", "2i", 0.0674, 0.5117, 0.7323], ["C", "2i", 0.0707, 0.6222, 0.7796], ["C", "2i", 0.1532, 0.9732, 0.2783], ["C", "2i", 0.1703, 0.3671, 0.7903], ["C", "2i", 0.1814, 0.5859, 0.8848], ["C", "2i", 0.2801, 0.3312, 0.895], ["C", "2i", 0.286, 0.4409, 0.9414], ["C", "2i", 0.3573, 0.7702, 0.4396], ["C", "2i", 0.4149, 0.4066, 0.3906], ["C", "2i", 0.4697, 0.7526, 0.5504], ["O", "2i", 0.1244, 0.1971, 0.3897], ["S", "2i", 0.1548, 0.8586, 0.194], ["I", "2i", 0.348, 0.9496, 0.841]], "relaxed_in": "r²SCAN+rVV10", "starting_structure": "a measured one from the Crystallography Open Database"}, "ground_state": {"method": "r²SCAN+rVV10", "program": "dft", "energy_above_hull_meV_per_atom": 161, "magnetic_order": "none"}, "notes_on_the_results": {"notes": ["Without the coupling, the valence edge at the zone-boundary point k = (0.5, 0, 0.5) has three levels within 251 meV. With it, the second pair of levels there lies 465 meV lower than the first, and the third 634 meV lower. The closest fit to one threefold level has a split-off energy of 513 meV, with the reverse of the coupling's sign in p orbitals. That doesn't count as a value, since without the coupling another level lies 408 meV lower, and the coupling here may be strong enough to mingle the two.", "Without the coupling, the conduction edge at the zone-boundary point k = (0.5, 0, 0) has three levels within 254 meV. With it, the second pair of levels there lies 99 meV higher than the first, and the third 279 meV higher. The closest fit to one threefold level has a split-off energy of 110 meV, with the reverse of the coupling's sign in p orbitals. That doesn't count as a value, since unrelated levels can fit an energy so far under their spread by chance."]}, "run_times": {"this_property": ["r²SCAN single point, 2 runs (61 atoms): 13 s (18 k-points) and 35 s (72 k-points) on 16 vCPUs.", "r²SCAN single point with band energies, 2 runs (61 atoms, 18 k-points): 29 s (bands at 45 k-points) and 41 s (bands at 78 k-points) on 16 vCPUs (Intel Xeon).", "r²SCAN+SOC single point with band energies (61 atoms, 18 k-points, with a search for the band edges over many further k-points): 39 s on 16 vCPUs (Intel Xeon).", "Together these used 42 vCPU-minutes."]}}